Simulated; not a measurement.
{"formula": "CdSnP2", "space_group": "I-42d", "property": "sound speeds, the Debye temperature, and rough estimates of the thermal conductivity", "method": {"name": "Christoffel's equation for sound, starting from the crystal as relaxed in SCAN", "program": "VASP 6.6.1", "run_in": "SCAN", "by_quantity": ["Debye temperature, longitudinal speed of sound, transverse speed of sound: SCAN, from the elastic constants"], "in_general": "The elastic constants, from strained cells in the ground state's own method, give the speeds and the Debye temperature. Cahill's model gives the conductivity of a glass, and Slack's formula a rough one for the crystal, with no scattering calculated and the anharmonicity guessed from Poisson's ratio. In our test on 51 measured crystals, with r²SCAN's elastic constants, Slack's was typically off by a factor of 2.6, either way. The ground state's own program gives the stresses. Our own scripts fit the elastic constants to them, and apply the published formulas."}, "values": {"longitudinal_sound_speed_of_a_polycrystal_in_km/s": 4.76, "shear_sound_speed_of_a_polycrystal_in_km/s": 2.59, "Debye_mean_of_the_sound_speeds_in_km/s": 2.86, "highest_sound_speed_in_any_direction_in_km/s": 5.06, "lowest_sound_speed_in_any_direction_in_km/s": 2.08, "acoustic_impedance_of_a_polycrystal_in_MRayl": 22.9, "Debye_temperature_from_the_elastic_constants_in_K": 290, "least_lattice_thermal_conductivity_at_300_K_by_Cahill's_model_in_W/(m_K)": 0.6, "lattice_thermal_conductivity_at_300_K_by_Slack's_formula_in_W/(m_K)": 4.7}, "structure": {"cell": {"a": 5.911, "c": 11.592}, "sites": [["Cd", "4a", 0, 0, 0], ["Sn", "4b", 0, 0, 0.5], ["P", "8d", 0.2561, 0.25, 0.125]], "relaxed_in": "SCAN", "starting_structure": "a calculated one from the Materials Project"}, "notes_on_the_results": {"notes": ["Sound, from the elastic constants by VASP's SCAN: in a polycrystal 4.76 km/s lengthwise and 2.59 in shear, from a bulk modulus of 66.0 GPa, a shear modulus of 32.2 GPa and a density of 4.81 g/cm³. Its acoustic impedance is 22.9 MRayl.", "The three waves' speeds in km/s are 4.44, 3.00 and 2.95 along a; 4.41, 3.00 and 3.00 along c. Over all directions they range from 2.08 to 5.06.", "Debye temperature: 290 K, from a mean speed of 2.86 km/s, which is over the single crystal's directions and weights the slowest waves most.", "Cahill's model gives 0.60 W/(m K) at 300 K for the conductivity that its lattice would have as a glass, which is roughly the least that it could have.", "Slack's formula gives 4.7 W/(m K) at 300 K, for 8 atoms in the primitive cell and a Grüneisen parameter of 1.71, which is only guessed from Poisson's ratio, 0.29. No scattering of phonons was calculated."]}, "run_times": {"this_calculation": ["The learned potential PET-OMat, finite-difference Hessian to precondition DFT's relaxation, 4 runs (8 atoms): 10 to 13 s each on 4 vCPUs (AMD EPYC), summing to 44 s.", "VASP, SCAN relaxation in a fixed cell for the elastic constants, 4 runs (8 atoms, 245 k-points): from 6.0 min (4 steps) to 18 min (5 steps) on 16 vCPUs (AMD EPYC), summing to 52 min.", "Together these used 14 vCPU-hours."]}}